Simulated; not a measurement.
{"formula": "RbCl4F", "space_group": "C2/c", "property": "relaxed structure and formation energy", "method": {"name": "r²SCAN+rVV10", "program": "dft"}, "notes": ["The hull is built from a list of measured and predicted phases of these elements, in the same method. Most of those were relaxed by a learned potential and then loosely by DFT, which in a few left the potential's cell as it was.", "A label such as Cl1 counts that element's sites, in the structure's order.", "The formation energy is relative to bcc Rb, Cl₂ molecules and F₂ molecules.", "The gap of a halide in r²SCAN+rVV10 is typically 25 to 35% too narrow, by our tests."], "values": {"formation_energy_eV_per_atom": -1.099, "energy_above_hull_meV_per_atom": 36, "cohesive_energy_eV_per_atom": 2.26, "band_gap_eV": 2.49, "gap_is_direct": false, "least_direct_gap_eV": 2.66, "density_g_per_cm3": 2.59, "volume_Å3_per_atom": 26.31, "magnetic_order": "none", "dimensions_of_bonding": 3, "is_polar": false, "nearest_neighbours_Å": {"Cl–Cl": 2.08, "Cl–F": 2.21, "Rb–F": 2.79}, "neighbours": {"Rb": "2 F at 2.79 Å (122° apart) and 10 Cl at 3.33 to 3.60 Å", "Cl1": "1 Cl at 2.08 Å and 3 Rb (1 at 3.48, 1 at 3.50 and 1 at 3.60 Å)", "Cl2": "1 Cl at 2.08 Å, 1 F at 2.21 Å (Cl–Cl–F 173°) and 2 Rb at 3.33 and 3.44 Å", "F": "2 Cl at 2.21 Å (95° apart) and 2 Rb at 2.79 Å"}, "lowest_mixture_of_other_formulas": [{"formula": "RbCl2F", "space_group": "P4/mmm", "share_of_atoms": 0.667, "formation_energy_eV_per_atom": -1.598, "structure_is_from": "OQMD"}, {"formula": "Cl2", "space_group": "Cmce", "share_of_atoms": 0.333, "formation_energy_eV_per_atom": -0.207, "structure_is_from": "the Materials Project"}], "energy_above_that_mixture_meV_per_atom": 36}, "structure": {"cell": {"a": 4.893, "b": 11.74, "c": 11.044, "beta": 95.6}, "sites": [["Rb", "4e", 0, 0.1826, 0.25], ["Cl", "8f", 0.023, 0.1837, 0.9339], ["Cl", "8f", 0.2413, 0.0594, 0.6447], ["F", "4e", 0, 0.5677, 0.25]], "relaxed_in": "r²SCAN+rVV10", "before_relaxation": {"source": "a calculated one from the Alexandria database", "space_group": "P-1", "cell": {"a": 4.857, "b": 6.364, "c": 13.874, "alpha": 86.48, "beta": 80.57, "gamma": 68.21}, "sites": [["Rb", "2i", 0.168, 0.1501, 0.2495], ["Cl", "2i", 0.1724, 0.6301, 0.3489], ["Cl", "2i", 0.1769, 0.1214, 0.9271], ["Cl", "2i", 0.1967, 0.1299, 0.5696], ["Cl", "2i", 0.3069, 0.3656, 0.8468], ["F", "2i", 0.4452, 0.6177, 0.7494]]}}, "notes_on_the_results": {"notes": ["DFT reaches this structure both by itself and after a learned potential has taken the relaxation's first steps. No distortion of lower symmetry was looked for, except any that an order of spins or orbitals brings, so the crystal may be unstable against one.", "The crystal's relaxation began in space group P-1 with 12 atoms in the primitive cell, and ended within 0.03 Å of the higher symmetry of space group C2/c.", "The crystal's strongest bonds, judged by their lengths, formed layers before its relaxation, and now form a three-dimensional network. A bond that joins them, Rb–Cl, has shortened from 4.48 to 3.50 Å.", "No other structure of this formula was found to lie lower.", "No moments survive from a start with parallel spins.", "The band gap is indirect, from Γ to the zone-boundary point k = (0, 1, 0). The least direct gap lies at a point near k = (0.4, 0.98, −0.13). Here k is in the reciprocal axes of the conventional cell."], "on_the_method": {"known_error": "On compounds with a large volume per atom in our tests, it missed measured formation enthalpies by 0.06 eV per atom and volumes by 1.7% on average. Its competing phases and elements may have used any of our builds. Put on one zero, their energies agreed within 0.13 meV per atom in nine of ten, but about one magnetic run in fifty ended in another state."}}, "run_times": {"relaxation_and_ground_state": ["The learned potential PET-MAD, first guess at the structure, which DFT may not use (12 atoms): 14 s on 4 vCPUs (Intel Xeon).", "r²SCAN+rVV10 single point, 2 runs (12 atoms, 30 k-points, spin-polarised): 6 to 8 s each on 16 vCPUs (AMD EPYC).", "r²SCAN+rVV10 relaxation, 5 runs (12 atoms): from 4 s (24 k-points, 2 steps) to 18 s (30 k-points, 12 steps) on 16 vCPUs (AMD EPYC), summing to 56 s.", "r²SCAN+rVV10 single point with band energies, 2 runs (12 atoms, 32 k-points): 9 s (bands at 76 k-points) and 10 s (bands at 142 k-points) on 16 vCPUs (AMD EPYC).", "Together these used 25 vCPU-minutes."]}}